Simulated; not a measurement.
{"formula": "Fr3Pt2O4", "space_group": "Cmcm", "property": "electric field gradients and quadrupole couplings", "method": {"name": "r²SCAN", "program": "dft", "known_error": "In our tests on 74 crystals, none a known magnet or with a U, 83 quadrupole couplings lay typically 10% from the measured ones, but small ones can be far off, and in four salts with nearly degenerate d orbitals Fe's Mössbauer splittings were mostly 1.6 to 3 times too large."}, "notes": ["The gradients are for atoms at rest. Vzz is the tensor's principal value of largest size. A coupling is the size of eQVzz/h, for the isotope's tabulated quadrupole moment Q (Stone, IAEA, INDC(NDS)-0833, 2021). A site's number counts its element's sites in the structure's order.", "Spin–orbit coupling is left out, which can move the gradients at and beside Pt. In our tests it moved some heavy elements' by next to nothing, and Bi's in Bi₂Se₃ by over half.", "We haven't compared a gradient at Fr1 and Fr2 with measurement, so the known error doesn't cover it.", "The remaining notes are on the crystal's structure and ground state.", "Nearly all the compounds of Fr from which the hull is built are copies of like elements' compounds, so a missing competing phase is likelier than usual.", "The ground state's band edges weren't searched for again with spin–orbit coupling, so its gap with that may be too wide. The ground state's two gaps alone don't show whether spin–orbit coupling has inverted the bands.", "r²SCAN can choose the wrong magnetic order, or give one to a crystal that really has none."], "caution": "Some of these results are doubtful; see the notes after them.", "structure": {"cell": {"a": 6.53, "b": 10.669, "c": 11.993}, "sites": [["Fr", "4c", 0, 0.2904, 0.25], ["Fr", "8f", 0, 0.346, 0.5775], ["Pt", "4a", 0, 0, 0], ["Pt", "4c", 0, 0.9392, 0.25], ["O", "16h", 0.1925, 0.0622, 0.618]], "relaxed_in": "r²SCAN", "starting_structure": "a guess, made by putting other elements into another crystal's structure, with its cell estimated from like compounds, by learned potentials and a fit to DFT's volumes"}, "values": {"sites": {"Fr1": {"Vzz_1e21_V_per_m2": 11.7, "asymmetry": 0.19}, "Fr2": {"Vzz_1e21_V_per_m2": 26.6, "asymmetry": 0.96}, "Pt1": {"Vzz_1e21_V_per_m2": null}, "Pt2": {"Vzz_1e21_V_per_m2": null}, "O": {"Vzz_1e21_V_per_m2": -8.71, "asymmetry": 0.7, "isotope": "17O", "quadrupole_coupling_size_MHz": 5.39, "highest_NQR_line_MHz": 1.5}}}, "ground_state": {"method": "r²SCAN", "program": "dft", "energy_above_hull_meV_per_atom": 0, "magnetic_order": "antiferromagnetic"}, "notes_on_the_results": {"notes": ["In 10²¹ V/m², Vzz comes out as +20.3 (asymmetry 0.35) at Pt1 and +15.7 (asymmetry 0.05) at Pt2. That isn't given as a value, since it's what is left of large parts that cancel, on which our codes have disagreed.", "By Löwdin's projections, O's p orbital along the axis of Vzz holds 1.84 electrons, and the two across it 1.62 each on average. These counts move charge from anions to cations, so they compare only between sites with like neighbours, and to about 0.03 electron. In our tests such counts followed large changes of a gradient, but not always those of about 10%.", "The gradients are those of the magnetic state, whose order, uneven filling of the orbitals or slight distortion can give a site a gradient or an asymmetry that the structure's symmetry forbids. Where it makes a site's atoms differ, the largest is given. Vzz runs from −8.71 to +5.87 at O. An NQR line leaves out the hyperfine field of that order, which would split it.", "Where the asymmetry is near 1, Vzz's sign and axis say little.", "The remaining notes are on the crystal's structure and ground state.", "In its magnetic order, a distortion strains the crystal by up to 0.3% and shifts atoms by up to 0.03 Å, which is averaged out in the structure that is given.", "In r²SCAN, a gap as narrow as this crystal's is often half the real one, or less."]}, "run_times": {"this_property": ["r²SCAN single point with electric field gradients (36 atoms, 128 k-points, spin-polarised): 4.0 min on 16 vCPUs (Intel Xeon).", "r²SCAN single point (36 atoms, 128 k-points, spin-polarised): 6.5 min on 16 vCPUs (Intel Xeon).", "Together these used 2.8 vCPU-hours."]}}